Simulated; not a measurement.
{"formula": "Ga3AlAs4", "space_group": "P-43m", "property": "a dopant's or impurity's charge states, levels and formation energy", "of": {"defect": "La on Al's site"}, "series": ["Guests on Al's site in Ga3AlAs4 (P-43m)", "La on Al's site in different crystals"], "results": {"r²SCAN": {"method": {"name": "r²SCAN supercell at one k-point, searched from several starting structures in PBEsol, corrected for its size, and set against HSE06's band edges", "program": "VASP 6.6.1 for the supercells and the alignment of the band edges, and our DFT code for the host's permittivities, gap in HSE06 and competing phases, with our own scripts for the search, the relaxations and the size correction", "known_error": "As it's run here, against 16 measured levels of s and p elements on a site (12 in Si or Ge), this method was 0.09 eV off on average, or 7% of the gap (34% at worst), where guessing mid-gap is 31% off. That passed our mark. It gave no value for 2 more. The tests of the method as it's run here weren't blind: the calculation, and our rules for which values count, were refined after results on those cases had been seen, though nothing was fitted to them. Formation energies were checked only for 8 interstitial 3d metals in Si, and were 0.43 eV (16%) from measured ones on average, and mostly too low.", "formation_energies": "They are VASP's, and aren't shifted to our DFT code's, since no repeat in that code gave one. Only one of the host's elements is set by our DFT code's formation energy of the host. VASP's PAW files here are lighter, and on 247 binary compounds such files' formation energies differed from our DFT code's by 2% on average, but by up to 0.6 eV an ion in oxides."}, "values": {"stable_charges": null, "transition_levels": null, "formation_energy_with_fermi_level_at_valence_band_top_eV": null, "formation_energy_with_fermi_level_in_mid_gap_eV": null}}, "HSE06": {"method": {"name": "HSE06 supercell at one k-point, with the atoms relaxed from where r²SCAN left them after a search in PBEsol, and corrected for its size", "program": "Our DFT code, after the semilocal runs in VASP 6.6.1, with our own scripts for the search, the relaxations and the size correction", "known_error": "As it's run here, against 18 measured levels of s and p elements on a site (13 in Si or Ge), this method was 0.08 eV off on average, or 9% of the gap (36% at worst), and mostly too high, where guessing mid-gap is 32% off. That passed our mark. The tests of the method as it's run here weren't blind: the calculation, and our rules for which values count, were refined after results on those cases had been seen, though nothing was fitted to them."}, "values": {"stable_charges": null, "transition_levels": null}}, "DD-RSH-CAM": {"method": {"name": "DD-RSH-CAM supercell at one k-point, with the atoms relaxed from where r²SCAN left them after a search in PBEsol, and corrected for its size", "program": "Our DFT code, after the semilocal runs in VASP 6.6.1, with our own scripts for the search, the relaxations and the size correction", "known_error": "As it's run here, against 16 measured levels of s and p elements on a site (13 in Si or Ge), this method was 0.10 eV off on average, or 10% of the gap (42% at worst), and mostly too high, where guessing mid-gap is 31% off. That passed our mark. It gave no value for 2 more. The tests of the method as it's run here weren't blind: the calculation, and our rules for which values count, were refined after results on those cases had been seen, though nothing was fitted to them."}, "values": {"stable_charges": null, "transition_levels": null}}}, "agreement": "No functional gave this defect settled charges or levels, so there are none to compare.", "explaining_quantities": {"about": "These are for the first supercell, and the charges that came out stable, except those whose energy is only an estimate. Each functional relaxes from the last one's structure, and stops once it's predicted to gain under 8 meV more (16 in r²SCAN, after its first step), so distances may be a few hundredths of an Å off its own minimum, or still the last one's. One k-point can split bonds that should be equal, by as much as 6% for a soft centre in a narrow gap, and so a splitting of that size doesn't show a real distortion. A guest's move off its site may be false too. Orbitals are Kohn–Sham ones at the supercell's one k-point, which misses the band edges, and count from that functional's own valence-band top with no correction for the cell's charge, so they aren't transition levels. The nearest atoms needn't all be bonded.", "host_band_edges_on_r²SCAN's_structure_with_the_mean_potentials_aligned": {"r²SCAN": {"valence_band_top_eV": 0.0, "conduction_band_bottom_eV": 1.28}, "HSE06": {"valence_band_top_eV": -0.18, "conduction_band_bottom_eV": 1.49}}, "r²SCAN": {"moments_and_shares": "within VASP's atomic spheres", "nearest_atoms_of_the_replaced_atom_Å": {"As": [2.45, 2.45, 2.45, 2.45]}, "by_charge": {"+1": {"is_settled": false, "nearest_atoms_Å": {"As": [2.79, 2.82, 2.91, 3.0]}, "guest_off_its_site_Å": 0.74, "largest_move_of_a_host_atom_Å": 0.77, "the_cell's_moment_μB": 1, "moment_on_the_guest_μB": 0.07, "highest_filled_orbital": {"eV": -0.27, "percent_on_the_guest": 11}, "lowest_empty_orbital": {"eV": 0.14, "percent_on_the_guest": 15}}, "0": {"is_settled": false, "nearest_atoms_Å": {"As": [2.78, 2.78, 2.79, 3.32], "Ga": [3.3, 3.3, 3.32]}, "guest_off_its_site_Å": 1.12, "largest_move_of_a_host_atom_Å": 0.47, "the_cell's_moment_μB": 0, "highest_filled_orbital": {"eV": -0.28, "percent_on_the_guest": 14}, "lowest_empty_orbital": {"eV": 1.82, "percent_on_the_guest": 14}}}}, "HSE06": {"moments_and_shares": "Hirshfeld's and Voronoi's, in our DFT code", "nearest_atoms_of_the_replaced_atom_Å": {"As": [2.45, 2.45, 2.45, 2.45]}, "by_charge": {"0": {"is_settled": false, "nearest_atoms_Å": {"As": [2.78, 2.78, 2.78, 3.24], "Ga": [3.32, 3.33, 3.34]}, "guest_off_its_site_Å": 1.07, "largest_move_of_a_host_atom_Å": 0.47, "the_cell's_moment_μB": 0, "highest_filled_orbital": {"eV": -0.35, "percent_on_the_guest": 9}, "lowest_empty_orbital": {"eV": 2.16, "percent_on_the_guest": 7}}}}, "DD-RSH-CAM": {"moments_and_shares": "Hirshfeld's and Voronoi's, in our DFT code", "nearest_atoms_of_the_replaced_atom_Å": {"As": [2.45, 2.45, 2.45, 2.45]}, "by_charge": {"+1": {"is_settled": false, "nearest_atoms_Å": {"As": [2.8, 2.82, 2.89, 2.96]}, "guest_off_its_site_Å": 0.71, "largest_move_of_a_host_atom_Å": 0.77, "the_cell's_moment_μB": 1, "moment_on_the_guest_μB": 0.1, "highest_filled_orbital": {"eV": -0.3, "percent_on_the_guest": 6}, "lowest_empty_orbital": {"eV": 0.52, "percent_on_the_guest": 9}}, "0": {"is_settled": false, "nearest_atoms_Å": {"As": [2.78, 2.78, 2.78, 3.22], "Ga": [3.32, 3.34, 3.34]}, "guest_off_its_site_Å": 1.08, "largest_move_of_a_host_atom_Å": 0.48, "the_cell's_moment_μB": 0, "highest_filled_orbital": {"eV": -0.33, "percent_on_the_guest": 9}, "lowest_empty_orbital": {"eV": 2.2, "percent_on_the_guest": 7}}}}}, "structure": {"host": {"relaxed_in": "r²SCAN", "relaxed_by": "our DFT code", "cell": {"a": 5.671}, "sites": [["Ga", "3c", 0, 0.5, 0.5], ["Al", "1a", 0, 0, 0], ["As", "4e", 0.2498, 0.2498, 0.2498]], "starting_structure": "an ordered model of a disordered alloy, made by putting other elements into a structure from the Materials Project or the Crystallography Open Database and relaxing it with the learned potential PET-OMat"}, "defect_in_r²SCAN": {"supercell_vectors_Å": [[-5.671, -5.671, 5.671], [-5.671, 5.671, 5.671], [-5.671, 0.0, -11.342]], "the_16_nearest_atoms_from_the_guest_by_charge_Å": {"+1, not settled": [["As", -1.71, 0.94, -2.0], ["As", 1.96, 1.08, 1.72], ["As", -1.39, -2.23, 1.27], ["As", 1.44, -2.12, -1.57], ["Ga", 0.05, 2.22, 2.79], ["Ga", -2.88, 2.17, -0.22], ["Ga", 3.02, 2.2, -0.2], ["Ga", 0.08, 2.17, -3.13], ["As", -1.34, 3.49, 1.21], ["Ga", -2.8, -0.79, 2.64], ["As", 1.44, 3.5, -1.57], ["Ga", 3.02, -0.83, 2.79], ["Ga", 2.9, -0.78, -2.99], ["As", -1.4, 0.69, 4.05], ["Ga", -2.9, -0.81, -3.16], ["As", -4.19, 0.69, 1.24]], "0, not settled": [["As", 0.96, 0.95, 2.43], ["As", 0.96, -2.43, -0.97], ["As", -2.42, 0.97, -0.98], ["Ga", 2.26, 2.27, 0.78], ["Ga", 2.28, -0.78, -2.26], ["Ga", -0.78, 2.28, -2.28], ["As", -1.91, -1.94, 1.91], ["As", 0.78, 0.78, -3.54], ["As", 3.56, 0.78, -0.76], ["As", 0.79, 3.56, -0.79], ["Ga", -0.67, 2.25, 3.6], ["Ga", -3.6, -0.68, -2.26], ["Ga", 2.25, -3.61, 0.68], ["Ga", -3.62, 2.25, 0.65], ["Ga", 2.26, -0.69, 3.62], ["Ga", -0.69, -3.61, -2.27]]}}}, "notes": {"on all the methods": ["Charges from +2 to −4 were calculated, in a supercell of 48 atoms whose images lie 9.8 Å apart. There, at one mean-value k-point, away from Γ, VASP relaxed 29 defect structures with PBEsol, and then, with r²SCAN, the best at each charge that the defect held. A relaxation stops, often at its first step in the second functional, once it is predicted to gain under 4 meV more in the first or 8 meV in the second (16 after its first step), and that gain is counted. One that runs out of steps may have up to 50 meV left. The size correction (after Kumagai and Oba) uses a static permittivity of 12.6.", "An electron that might trap itself beside it wasn't sought.", "Only the nearest neighbours are listed, so longer bonds may be left out.", "Every value leaves out spin–orbit coupling, which in r²SCAN narrows the host's gap by 0.10 eV (8%).", "The host was relaxed with its symmetry kept. On a coarser k-mesh that both codes took, VASP's gap with the supercell's PAW files differs from our DFT code's in HSE06 by −0.017 eV (−1.0%), and in DD-RSH-CAM by −0.084 eV (−4.5%). The conduction-band bottom is set by our DFT code's gap, so depths below it from VASP's cells would change by as much against VASP's own.", "DD-RSH-CAM's share of exact exchange comes from the electronic permittivity in r²SCAN, and wasn't made self-consistent. Fitted to the screening in the random-phase approximation on r²SCAN's bands, its inverse range is 1.20 Å⁻¹.", "The search can miss a lower structure. In the quickest 59 settled defects of a random sample, twelve further random starting structures at each charge that they held lowered the least energy at some Fermi level by over 0.1 eV in 8, in r²SCAN's first supercell, and by up to 1.3 eV (26% of that gap). This record's search had no such random structures.", "These energies are the first supercell's alone, at one k-point. ", "To scale any error here, 0.1 eV is 6% of this crystal's gap in HSE06. The tests and other runs of ours that the methods' notes cite mostly used earlier builds of the programs."], "on r²SCAN": ["The band edges are HSE06's, by our DFT code, 1.7 eV apart, with the top placed by VASP. Aligned by the mean electrostatic potential, HSE06's valence-band top lies 0.18 eV below r²SCAN's, and its conduction-band bottom 0.21 eV above r²SCAN's, whose gap is 1.28 eV with the supercell's settings. Unless it is said below, a deep level stays put while those edges move, so its depth changes by that edge's shift.", "The defect's levels aren't settled, since the search for a trapped hole found, as its lowest, one that has at most a quarter of its orbital on any one atom, and whose depth this method can't give.", "What follows is what came out all the same, and none of it is settled. As the Fermi level rises through the gap, the defect's charge goes from +1 to 0. (+1/0) lies 0.03 eV above the valence-band top and 1.64 eV below the conduction-band bottom.", "At a charge of 0, it has 4 As at 2.78 to 3.32 Å and 3 Ga at 3.30 Å, where Al had 4 As at 2.45 Å, and lies 1.1 Å off the site. At a charge of +1, with one unpaired electron and 54% of the atoms' spin on two As, it has 4 As at 2.79 to 3.00 Å, where Al had 4 As at 2.45 Å, and lies 0.7 Å off the site, and 2 As atoms have moved 0.6 to 0.8 Å away from the defect's site.", "At a charge of −2 it can rearrange, but the best such structure that was found misses being stable by 0.65 eV where it comes nearest: it has 4 As at 2.84 to 3.16 Å and 2 Ga at 2.92 to 3.29 Å, where Al had 4 As at 2.45 Å, and lies 1.0 Å off the site, and one Ga atom has moved 1.2 Å towards the defect's site.", "Formation energy, not settled: 2.95 eV with the Fermi level in mid-gap (2.92 eV at the valence-band top and 2.95 eV at the conduction-band bottom), under the conditions of growth that favour the defect most, with chemical potentials, counted from the elements at 0 K, of −2.77 eV for La and −0.37 eV for Al, in equilibrium with solid AlAs from the Materials Project and solid LaAs from the Materials Project. These energies put the crystal 3 meV per atom above its competing phases of other formulas, which is within the functional's error, so it is taken as level with them, which narrows the chemical potentials' range or fixes them.", "Where La has a partly filled d or f shell, its levels are less sure, since r²SCAN misplaces such a shell.", "These further numbers aren't settled. At a charge of +1 the search for a trapped hole found one that is bound by 0.04 eV, but only 25% of it lies on its leading atom. The distortion that traps the hole costs 0.28 eV, so that its light would peak at 1.35 eV.", "The chemical potentials rest on energies at 0 K in r²SCAN, by our DFT code, of the elements, the host and any competing phases, each relaxed within its symmetry and searched for lower magnetic states in small cells. Those phases were picked from lists of known and predicted crystals by earlier calculations and learned potentials' estimates, so one may have been missed. Unmeasured cells that seem to be only the host with a little of the guest weren't counted.", "The formation energy depends only on the difference between the two chemical potentials, and other pairs may give the same."], "on HSE06": ["The defect's levels aren't settled, since the search for a trapped hole found, as its lowest, one that has at most a quarter of its orbital on any one atom, and whose depth this method can't give. What follows is what came out all the same, and none of it is settled.", "Our DFT code then relaxed the perfect cell and seven of the defect's structures in HSE06, on the same lattice. The perfect cell's atoms hardly moved. The valence-band top and the gap of 1.67 eV are HSE06's by our DFT code for the crystal's own cell, whose atoms were relaxed likewise, but on a k-mesh and with its symmetry kept. That hardly changed the gap.", "At each structure's end our DFT code searched for a lower electronic state, with the net spin free. The atoms were held in that search, so it can miss a state that is lower only once they have moved. For the states that count it found none more than 0.03 eV lower.", "The states that are counted give no level in the gap.", "Counting from the valence-band top, the study from r²SCAN's energies, in the same gap, has (+1/0) at 0.03 eV.", "At a charge of 0, it has 4 As at 2.78 to 3.24 Å and 3 Ga at 3.33 Å, where Al had 4 As at 2.45 Å, and lies 1.1 Å off the site.", "At a charge of +2 it can rearrange, but the best such structure that was found misses being stable by 0.49 eV where it comes nearest: it has 4 As at 2.79 to 2.99 Å, where Al had 4 As at 2.45 Å, and lies 0.9 Å off the site, and 2 As atoms have moved 0.7 to 0.8 Å away from the defect's site.", "The defect's own relaxation in HSE06 gained 0.02 eV at +2, 0.01 eV at +1, 0.02 eV at 0, 0.03 eV at −1, 0.01 eV at −2, 0.01 eV at −3 and 0.01 eV at −4.", "Where La has a partly filled d or f shell, its levels are less sure, since its starting structures and spins come from semilocal functionals, and a hybrid too can misplace such a shell."], "on DD-RSH-CAM": ["The defect's levels aren't settled, since the search for a trapped hole found, as its lowest, one that has at most a quarter of its orbital on any one atom, and whose depth this method can't give. What follows is what came out all the same, and none of it is settled.", "Our DFT code then relaxed the perfect cell and seven of the defect's structures in DD-RSH-CAM, on the same lattice. The perfect cell's atoms moved by up to 0.01 Å, which gained 0.01 eV, and the defect's structures were given the same moves beforehand. The valence-band top and the gap of 1.89 eV are DD-RSH-CAM's by our DFT code for the crystal's own cell, whose atoms were relaxed likewise, but on a k-mesh and with its symmetry kept. That widened the gap by 0.01 eV. DD-RSH-CAM's share of exact exchange falls from 100% at short range to 9% at long range, which is the inverse of the crystal's electronic permittivity, and is half way between at 0.4 Å.", "At each structure's end our DFT code searched for a lower electronic state, with the net spin free. The atoms were held in that search, so it can miss a state that is lower only once they have moved. For the states that count it found none more than 0.03 eV lower.", "As the Fermi level rises through the gap, the defect's charge goes from +1 to 0. (+1/0) lies 0.01 eV above the valence-band top and 1.88 eV below the conduction-band bottom.", "Counting from the valence-band top, the study from r²SCAN's energies, in HSE06's gap of 1.7 eV, has (+1/0) at 0.03 eV. That puts (+1/0) 1.64 eV below HSE06's conduction-band bottom.", "At a charge of 0, it has 4 As at 2.78 to 3.22 Å and 3 Ga at 3.33 Å, where Al had 4 As at 2.45 Å, and lies 1.1 Å off the site. At a charge of +1, with one unpaired electron and 50% of the atoms' spin on two As, it has 4 As at 2.80 to 2.96 Å, where Al had 4 As at 2.45 Å, and lies 0.7 Å off the site, and 2 As atoms have moved 0.6 to 0.8 Å away from the defect's site.", "At a charge of −2 it can rearrange, but the best such structure that was found misses being stable by 0.36 eV where it comes nearest: it has 4 As at 2.85 to 3.13 Å and 2 Ga at 2.96 to 3.28 Å, where Al had 4 As at 2.45 Å, and lies 1.0 Å off the site, and one Ga atom has moved 1.2 Å towards the defect's site.", "The defect's own relaxation in DD-RSH-CAM gained 0.02 eV at +2, 0.01 eV at +1, 0.03 eV at 0, 0.04 eV at −1, 0.02 eV at −2, 0.03 eV at −3 and 0.03 eV at −4.", "Where La has a partly filled d or f shell, its levels are less sure, since its starting structures and spins come from semilocal functionals, and a hybrid too can misplace such a shell."]}, "run_times": ["HSE06 single point, with a search for lower states, in our DFT code (48 atoms): 113 s on 8 vCPUs (AMD EPYC).", "HSE06 relaxation, with a search for lower states, in our DFT code, 8 runs (48 atoms): 70 to 854 s each on 8 vCPUs (AMD EPYC, Intel Xeon).", "HSE06 band edges of the host in our DFT code (8 atoms): 5 s on 16 vCPUs (AMD EPYC).", "HSE06 relaxation of the host's own cell in our DFT code (8 atoms): 14 s on 8 vCPUs (AMD EPYC).", "HSE06 band edges of the host in our DFT code (8 atoms): 12 s on 8 vCPUs (AMD EPYC).", "DD-RSH-CAM single point, with a search for lower states, in our DFT code (48 atoms): 141 s on 8 vCPUs (AMD EPYC).", "DD-RSH-CAM relaxation, with a search for lower states, in our DFT code, 8 runs (48 atoms): 105 to 709 s each on 8 vCPUs (AMD EPYC).", "DD-RSH-CAM band edges of the host in our DFT code (8 atoms): 8 s on 16 vCPUs (AMD EPYC).", "DD-RSH-CAM relaxation of the host's own cell in our DFT code (8 atoms): 29 s on 8 vCPUs (Intel Xeon).", "DD-RSH-CAM band edges of the host in our DFT code (8 atoms): 76 s on 8 vCPUs (Intel Xeon)."]}